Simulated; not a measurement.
{"material": "amorphous Hf₅₀Si₅₀ oxide", "family": "amorphous high-κ oxides", "design": {"base": "Hf", "second": "Si", "second_percent": 50, "third": null, "third_percent": 0, "fourth": null, "fourth_percent": 0, "nitrogen": 0}, "nominal_atomic_percent": {"Hf": 16.67, "O": 66.67, "Si": 16.67}, "method": "One cell of this glass, which learned potentials quenched from the melt and DFT then relaxed. One cell's values scatter about the glass's. Springs kept the hot anions from pairing. So fast a quench leaves more disorder than a real glass has, and the composition may really crystallise or unmix. VASP then calculated the cells in r²SCAN+rVV10 at one k-point, without spin. A cell counts as relaxed if no force is over 0.15 eV/Å. A learned potential proposes how the ions follow a strain or a field, and directions in which it slides are pinned. That can leave one cell's modulus a fifth too high. The moduli are Voigt's averages, an upper bound. Neighbours are counted within 1.32 times the cation's usual distance to its three nearest anions, and their means are over the cations. The mean bond length averages each kind of bond's median. The formation energy is from the elements' crystals and molecules, whose runs had their own cutoff and k-meshes, with no correction. The electrons' responses are plain r²SCAN's. The spectrum is of independent electrons on a finer mesh, with the empty bands raised by HSE06's shift. Tauc's line is fitted where α is 30,000 to 200,000 per cm, and no gap is given where it ends well below the cells' lowest transitions. The index is at 633 nm, from ε∞ in a finite field, with that spectrum's dispersion.", "check_against_measurements": {"summary": "Against measurements on dense films and bulk glasses of oxides and oxynitrides, this method's mean error, and its root-mean-square error in a change, were: density 1% low and 5% (45 cases); Young's modulus 18% low and 21% (29 cases); index 1% high and 3% (34 cases); dielectric constant κ 3% low and 37% (76 cases); Tauc gap 13% low and 23% (31 cases, and 1 with no value). Over amorphous materials of all sorts, they were 1% high and 2% for 50 bond lengths, and 1% high and 13% for 53 coordination numbers. No formation energy or thermal conductivity was compared.", "properties": {"density": {"bar": "met", "least_change_taken_as_resolved": "12%"}, "Young's modulus": {"bar": "missed, with an error in a change of 21% (23% among films), against a bar of 11% and 64% for predicting no change", "least_change_taken_as_resolved": "26%"}, "refractive index": {"bar": "missed, with an error in a change of 4.1% among films, against a bar of 3.5% and 19% for predicting no change", "least_change_taken_as_resolved": "7%"}, "dielectric constant κ": {"bar": "missed, with an error in a change of 37% (45% among films), against a bar of 15% and 90% for predicting no change", "least_change_taken_as_resolved": "57%"}, "Tauc gap": {"bar": "missed, with an error in a change of 23%, against a bar of 9% and 39% for predicting no change", "least_change_taken_as_resolved": "26%"}, "mean bond length": {"bar": "missed, with an error in a change of 2.7% among films, against a bar of 2% and 22% for predicting no change", "least_change_taken_as_resolved": "4%"}, "mean coordination number": {"bar": "missed, with an error in a change of 13% (15% among films), against a bar of 10% and 69% for predicting no change", "least_change_taken_as_resolved": "17%"}}}, "atoms_in_the_cell": {"Hf": 17, "O": 68, "Si": 17}, "density_g_per_cm3": 5.861, "youngs_modulus_gpa": 117.843, "mean_coordination": 5.206, "mean_bond_length_angstrom": 1.92, "formation_energy_ev_per_atom": -3.3, "static_dielectric_constant": 9.715, "refractive_index": 1.804, "tauc_gap_ev": 5.885, "bulk_modulus_gpa": 92.872, "shear_modulus_gpa": 45.728, "electronic_dielectric_constant": 3.187, "hse06_gap_between_levels_at_gamma_ev": 5.122, "failures": [], "structure_from_the_learned_potential": {"cubic_cell_side_angstrom": 10.986, "positions_angstrom": {"Hf": [[2.787, 9.239, 2.98], [0.458, 6.501, 6.578], [9.024, 1.642, 10.686], [10.631, 9.041, 3.861], [5.327, 3.269, 4.1], [1.797, 7.339, 0.124], [3.17, 0.111, 0.556], [4.479, 5.211, 1.258], [4.688, 8.668, 10.135], [3.741, 6.486, 7.742], [7.252, 2.879, 6.55], [0.766, 6.016, 3.097], [1.399, 0.651, 8.635], [9.335, 4.091, 4.541], [0.034, 10.241, 0.321], [8.361, 5.73, 8.002], [7.517, 3.971, 1.113]], "O": [[2.16, 7.761, 6.828], [3.687, 9.761, 6.128], [9.763, 9.815, 2.223], [4.863, 8.334, 8.012], [7.729, 6.536, 9.721], [8.482, 1.4, 8.75], [9.671, 7.375, 7.576], [5.559, 10.89, 7.523], [2.069, 6.141, 4.597], [2.479, 1.688, 10.577], [1.581, 1.196, 5.191], [10.527, 5.181, 8.063], [4.93, 0.711, 1.164], [7.229, 7.086, 3.828], [5.997, 4.282, 10.704], [8.842, 10.511, 0.098], [9.259, 10.013, 7.592], [10.976, 4.13, 2.906], [1.48, 1.918, 2.66], [8.83, 3.601, 10.692], [3.293, 0.159, 3.306], [3.38, 4.12, 0.048], [10.636, 5.673, 4.997], [5.394, 2.228, 9.003], [1.007, 5.801, 10.167], [1.668, 9.422, 4.671], [1.787, 10.264, 10.052], [8.505, 4.933, 2.827], [5.978, 1.527, 3.416], [2.332, 6.077, 1.656], [8.576, 8.644, 5.355], [7.981, 8.151, 1.347], [7.341, 1.863, 1.064], [10.64, 1.189, 7.075], [1.398, 3.394, 9.171], [5.395, 3.034, 6.09], [6.603, 8.732, 10.369], [4.338, 5.274, 3.424], [9.802, 7.117, 2.986], [4.36, 6.284, 5.876], [5.336, 6.886, 0.33], [3.167, 7.343, 9.634], [1.497, 10.458, 1.645], [7.428, 3.424, 4.592], [5.73, 3.898, 2.112], [7.09, 10.491, 2.152], [10.264, 2.405, 4.745], [7.303, 6.667, 6.559], [10.104, 1.828, 1.507], [10.898, 8.384, 5.852], [0.921, 3.527, 0.701], [3.475, 8.967, 0.869], [1.322, 10.188, 7.301], [4.431, 10.704, 9.802], [6.071, 8.843, 5.694], [1.084, 8.07, 2.692], [3.945, 7.842, 3.714], [3.2, 1.177, 8.003], [4.594, 4.918, 8.568], [8.777, 4.288, 6.502], [7.036, 4.102, 8.291], [0.13, 8.333, 10.966], [7.444, 6.058, 1.204], [10.794, 0.853, 9.967], [10.341, 10.774, 4.778], [1.926, 5.447, 7.66], [8.095, 1.089, 6.276], [3.446, 2.708, 4.098]], "Si": [[5.105, 9.474, 6.825], [0.305, 2.785, 1.994], [6.294, 0.93, 1.982], [4.658, 0.832, 8.559], [2.489, 1.479, 3.856], [7.194, 7.723, 5.341], [7.036, 7.268, 0.05], [9.068, 0.654, 7.462], [8.26, 6.611, 2.602], [9.529, 8.727, 6.69], [8.322, 9.762, 1.443], [10.958, 1.129, 5.401], [5.666, 3.865, 9.169], [2.103, 3.241, 10.667], [2.137, 9.309, 6.252], [0.917, 4.91, 8.857], [3.708, 6.397, 4.408]]}}, "structure_relaxed_by_dft": {"cubic_cell_side_angstrom": 10.923, "positions_angstrom": {"Hf": [[2.901, 9.049, 3.017], [0.506, 6.469, 6.447], [8.905, 1.628, 10.525], [10.747, 9.117, 3.551], [5.321, 3.242, 4.139], [1.702, 7.32, 0.245], [3.034, 0.265, 0.819], [4.447, 5.145, 1.277], [4.603, 8.716, 10.167], [3.71, 6.517, 7.796], [7.227, 2.801, 6.601], [0.765, 5.872, 3.109], [1.394, 0.583, 8.684], [9.273, 3.996, 4.529], [10.811, 10.224, 0.428], [8.357, 5.725, 7.925], [7.51, 3.962, 1.153]], "O": [[2.193, 7.737, 6.752], [3.708, 9.817, 6.145], [9.428, 9.855, 2.253], [4.807, 8.352, 8.05], [7.674, 6.531, 9.636], [8.398, 1.48, 8.556], [9.7, 7.367, 7.403], [5.572, 10.871, 7.598], [2.071, 6.037, 4.634], [2.347, 1.647, 10.477], [1.588, 1.146, 4.983], [10.457, 5.184, 7.989], [4.774, 1.108, 1.091], [7.201, 7.068, 3.791], [6.003, 4.305, 10.697], [8.672, 10.458, 0.04], [9.316, 9.959, 7.483], [0.062, 3.949, 2.857], [1.696, 1.825, 2.316], [8.837, 3.577, 10.665], [3.331, 0.124, 3.069], [3.419, 4.007, 0.02], [10.59, 5.542, 4.91], [5.363, 2.264, 9.024], [0.937, 5.827, 10.147], [1.777, 9.409, 4.634], [1.705, 10.22, 10.259], [8.536, 4.935, 2.826], [5.94, 1.484, 3.425], [2.41, 5.9, 1.634], [8.475, 8.675, 5.297], [7.875, 8.099, 1.34], [7.332, 1.85, 1.077], [10.647, 1.209, 6.989], [1.405, 3.43, 9.054], [5.366, 2.938, 6.125], [6.532, 8.714, 10.34], [4.353, 5.172, 3.485], [9.826, 7.124, 2.888], [4.358, 6.155, 5.963], [5.265, 6.865, 0.373], [3.08, 7.401, 9.69], [1.121, 10.191, 2.046], [7.369, 3.392, 4.605], [5.741, 3.845, 2.144], [6.715, 10.393, 1.926], [10.202, 2.301, 4.618], [7.288, 6.609, 6.484], [10.185, 1.616, 1.363], [10.857, 8.246, 5.541], [0.871, 3.545, 0.587], [3.456, 9.074, 0.994], [1.317, 10.079, 7.31], [4.342, 10.723, 9.869], [6.014, 8.792, 5.722], [1.281, 7.817, 2.617], [4.033, 7.708, 3.822], [3.165, 1.171, 7.988], [4.565, 4.957, 8.612], [8.756, 4.202, 6.484], [7.005, 4.115, 8.269], [0.006, 8.302, 0.139], [7.417, 6.015, 1.194], [10.626, 0.789, 9.812], [10.32, 10.62, 4.792], [1.923, 5.504, 7.669], [8.099, 1.048, 6.129], [3.429, 2.676, 4.017]], "Si": [[5.107, 9.478, 6.861], [0.364, 2.689, 1.846], [6.152, 1.018, 1.923], [4.612, 0.868, 8.603], [2.534, 1.432, 3.699], [7.16, 7.71, 5.306], [6.958, 7.218, 0.039], [9.072, 0.646, 7.332], [8.249, 6.623, 2.57], [9.572, 8.718, 6.48], [8.061, 9.729, 1.367], [0.002, 1.075, 5.321], [5.646, 3.896, 9.167], [2.097, 3.231, 10.536], [2.181, 9.289, 6.219], [0.885, 4.948, 8.819], [3.723, 6.266, 4.495]]}}, "run_times": ["melt and quench on the learned potential PET-MAD-S 1.6 (with VASP's single points, to correct its pressure), 6 runs (102 atoms): 4,829 to 7,569 s each on 4 vCPUs (AMD EPYC, Intel Xeon).", "r²SCAN+rVV10 relaxation in VASP, 6 runs (102 atoms): 262 to 833 s each on 16 vCPUs (AMD EPYC, Intel Xeon).", "r²SCAN response to a field in VASP, 4 runs (102 atoms): 853 to 3,850 s each on 16 vCPUs (AMD EPYC, Intel Xeon).", "r²SCAN+rVV10 force constants in VASP, 4 runs (102 atoms): 525 to 1,025 s each on 16 vCPUs (AMD EPYC).", "r²SCAN+rVV10 elastic constants in VASP, 6 runs (102 atoms): 899 to 1,337 s each on 16 vCPUs (AMD EPYC, Intel Xeon).", "HSE06 levels in VASP, 4 runs (102 atoms): 118 to 274 s each on 16 vCPUs (AMD EPYC, Intel Xeon).", "r²SCAN optical spectrum in VASP, 4 runs (102 atoms): 418 to 802 s each on 16 vCPUs (AMD EPYC, Intel Xeon)."]}